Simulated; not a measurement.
{"formula": "LaRhIrAs2", "space_group": "P4/nmm", "property": "electric field gradients and quadrupole couplings", "method": {"name": "r²SCAN", "program": "dft", "known_error": "These runs use the DFT code's usual PAW data, as the ground state did."}, "notes": ["The gradients are for atoms at rest. Vzz is the tensor's principal value of largest size. A coupling is the size of eQVzz/h, for the isotope's tabulated quadrupole moment Q (Stone, IAEA, INDC(NDS)-0833, 2021). A site's number counts its element's sites in the structure's order.", "Spin–orbit coupling is left out, which can move the gradients at and beside Ir. In our tests it moved some heavy elements' by next to nothing, and Bi's in Bi₂Se₃ by over half.", "The gradients are those of the magnetic state, whose order, uneven filling of the orbitals or slight distortion can give a site a gradient or an asymmetry that the structure's symmetry forbids. Where it makes a site's atoms differ, the largest is given. An NQR line leaves out the hyperfine field of that order, which would split it.", "The remaining notes are on the crystal's structure and ground state.", "The magnetic orders were compared without spin–orbit coupling, which is strong on Rh, and can change which is lowest."], "caution": "Some of these results are doubtful; see the notes after them.", "structure": {"origin_choice": 2, "cell": {"a": 4.379, "c": 9.793}, "sites": [["La", "2c", 0.25, 0.25, 0.2555], ["Rh", "2a", 0.75, 0.25, 0], ["Ir", "2c", 0.25, 0.25, 0.6141], ["As", "2b", 0.75, 0.25, 0.5], ["As", "2c", 0.25, 0.25, 0.8673]], "relaxed_in": "r²SCAN", "starting_structure": "a calculated one from the Open Quantum Materials Database"}, "values": {"sites": {"La": {"Vzz_1e21_V_per_m2": 0.2, "asymmetry": 0.0, "isotope": "139La", "quadrupole_coupling_size_MHz": 0.981, "highest_NQR_line_MHz": 0.21}, "Rh": {"Vzz_1e21_V_per_m2": -4.11, "asymmetry": 0.0}, "Ir": {"Vzz_1e21_V_per_m2": -4.81, "asymmetry": 0.0, "Vzz_axis": "along c (towards a neighbouring As)", "isotope": "191Ir", "quadrupole_coupling_size_MHz": 94.8, "highest_NQR_line_MHz": 47.4}, "As1": {"Vzz_1e21_V_per_m2": -5.45, "asymmetry": 0.0, "isotope": "75As", "quadrupole_coupling_size_MHz": 41.0, "highest_NQR_line_MHz": 20.5}, "As2": {"Vzz_1e21_V_per_m2": -0.3, "asymmetry": 0.0, "isotope": "75As", "quadrupole_coupling_size_MHz": 2.24, "highest_NQR_line_MHz": 1.12}}}, "ground_state": {"method": "r²SCAN", "program": "dft", "energy_above_hull_meV_per_atom": 0, "magnetic_order": "antiferromagnetic", "kind_of_order_is_decided_in_this_method": false}, "notes_on_the_results": {"notes": ["By Löwdin's projections in the DFT code, Ir's d orbitals hold 8.07 electrons, and dxy + dx²−y² − (dxz + dyz)/2 − dz² is −0.15, with z along the axis of Vzz. These counts move charge from anions to cations, so they compare only between sites with like neighbours, and to about 0.03 electron. A positive imbalance makes Vzz more positive, but uneven p orbitals, which aren't counted, often outweigh it.", "The gradient at Ir is less sure than the known error says.", "At La, Rh, As1 and As2, a coarser mesh of k-points may change the gradient by up to a quarter, or by 0.04 × 10²¹ V/m² where it is small.", "The remaining notes are on the crystal's structure and ground state.", "The magnetic order is undecided, since the lowest states are too close to rank with confidence. DFT often gives a metal weak moments that the real one lacks, so this one's may not be real."]}, "run_times": {"this_property": ["r²SCAN single point with electric field gradients (20 atoms, 484 k-points, spin-polarised): 63 s on 16 vCPUs (Intel Xeon).", "r²SCAN single point with electric field gradients on a coarser k-mesh as a check (20 atoms, 256 k-points, spin-polarised): 3.5 min on 4 vCPUs (Intel Xeon).", "r²SCAN single point (20 atoms, 256 k-points, spin-polarised): 37 s on 16 vCPUs (AMD EPYC).", "Together these used 41 vCPU-minutes."]}}